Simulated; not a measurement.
{"step": "ZnCl2* → ZnCl* + Cl*", "face": "Ir(111)", "about": "Part of a network of reactions for the thermal atomic layer deposition of Ir on itself. The slab was cut from the crystal at rev-vdW-DF2's lattice (a = 3.859 Å), and is 11.1 Å thick, with its lowest 67% of atoms held. In rev-vdW-DF2's tests of this slab with Cl, CO and an adatom, a finer k-mesh than the energies' moved an energy of adsorption by up to 0.02 eV (1.0%), a wider cell (where the site was the same) by 0.05 eV (2.3%), and more held layers by 0.06 eV (2.9%), where the percentages are of those energies' mean size.", "method": "Plane-wave PAW DFT in our DFT code. rev-vdW-DF2 made the structures and vibrations, from starts that learned potentials proposed, and r²SCAN+rVV10, optB88-vdW and RPBE are single points on those structures. optB88-vdW is close kin to rev-vdW-DF2, so their agreement shows little, and RPBE has no dispersion, so it binds large fragments too weakly. A star marks what is adsorbed. Each fragment is alone in its cell on a clean face, where a film that grows is crowded and rough. Energies are electronic, with no zero-point energy unless they say so. The slab is Ir96, with its lowest 64 atoms held, in a cell of 1.03 nm² by 27.5 Å, with a dipole correction. Its k-mesh is 2×2 shifted for structures and 3×3 shifted for energies, which are extrapolated from a Gaussian smearing of 0.2 eV. Each energy had a search for lower electronic states. rev-vdW-DF2's also tested for a magnet, and the other methods have spin only where it found one. Wavenumbers are with the slab held still, so by the reduced mass the stretch of a bond to one of its atoms is too low, by up to about half where that atom is much the lighter. Reactants and products are each at their lowest found, and apart, from runs that aren't among those timed here. Free molecules and solids were relaxed in rev-vdW-DF2 too, in cells and meshes of their own, and each method has one cutoff for them and the slab. Atoms count as bonded within 1.22 times the sum of their covalent radii plus 0.1 Å, and hollows of different stacking aren't told apart.", "search": "The learned potential PET-MAD began 18 scans and 40 guesses with the bonds half made, and refined the lowest, which it also tried at 24 other places. Another learned potential climbed from 32 copies of the lowest tops. DFT tried 3 of the lowest paths, and a lower one may exist. Moves between sites and conformers are taken to be faster than the step. One calculator jumped between all these structures, which is the likely cause of any warning on its trajectory's energy.", "known_errors": ["Against 15 barriers of small molecules on Ru, Rh, Ir and NiAl, derived from measurements (three are those of functionals that match molecular beams, one of them RPBE), the mean absolute error was 0.41 eV (46% of the mean size) in rev-vdW-DF2, 0.50 (55%) in r²SCAN+rVV10, 0.35 (39%) in optB88-vdW and 0.16 (18%) in RPBE. On average rev-vdW-DF2 put the 7 from the gas 0.56 eV (77%) too low, the 5 splittings on the surface 0.29 eV (31%) too low and the 3 recombinations 0.28 eV (22%) too high. In rev-vdW-DF2, 29 differences between them of over 0.2 eV (0.87 on average) were 58% off, and 86% had the right sign. So rev-vdW-DF2 missed our pass mark (0.2 eV and 25%, with differences under 50% off and 85% right in sign). RPBE met it. Trends between faces are barely tested. No measured case had a halogen, a precursor or a large ligand, or was on Mo or a silicide.", "In all 26 whole reactions that were checked against tabulated enthalpies (of metal halides, carbonyls and RuO₄), all four methods put the way from the gaseous precursor to the film too far uphill, by a mean 1.6 to 1.9 eV a molecule (47% to 57% of the mean size). Their spread doesn't show this error, and how it's shared among the steps is unknown.", "A random 162 steps were searched again on PET-MAD alone, about three times as hard and from another seed. In rev-vdW-DF2 its top was over 0.1 eV lower (about 14% of a typical barrier) in 24, and that much higher in 11. Only 10 of the lower ones were converged saddles that lead to the products, and those were at most 0.5 eV lower.", "As a test of the program alone, VASP made r²SCAN+rVV10 single points on the same structures for 1099 steps of smaller fragments without spin. Its barriers differed from our DFT code's by a mean 0.004 eV (0.6% of their mean size), and by at most 0.03."], "outcome": "The top is a saddle that was converged on DFT's forces, with a negative curvature along its mode. DFT relaxations from its two sides gave the structures before and after it. Those could stop at 0.05 eV/Å, so either may be a shelf and no true minimum.", "top_above_the_reactants_eV": {"rev-vdW-DF2": 0.14, "r²SCAN+rVV10": 0.25, "optB88-vdW": 0.13, "RPBE": -0.13, "range": "0.38 eV, 234% of their mean size (0.12 eV without RPBE)"}, "top_above_the_free_molecule_eV": {"rev-vdW-DF2": -1.61, "r²SCAN+rVV10": -1.94, "optB88-vdW": -1.63, "RPBE": -0.7, "range": "1.24 eV, 84% of their mean size (0.33 eV without RPBE)", "signs": "agree"}, "reaction_energy_eV": {"rev-vdW-DF2": -0.16, "r²SCAN+rVV10": -0.12, "optB88-vdW": -0.1, "RPBE": -0.34, "range": "0.24 eV, 133% of their mean size (0.06 eV without RPBE)", "signs": "agree"}, "rates": {"about": "By transition-state theory, at kT/h over the highest in free energy of the top and the two sides, with no tunnelling, diffusion or count of equivalent paths. Where two fragments meet, a constant is per site, and is to be multiplied by both coverages. The adsorbate's atoms vibrate harmonically on a rigid slab, with imaginary modes and those under 50 cm⁻¹ raised to that, which understates the entropy of what is loosely bound.", "°C": [200, 300, 400], "forward": {"rev-vdW-DF2_zero_point_change_to_the_top_eV": -0.01, "rev-vdW-DF2_prefactor_over_the_top_at_300_°C_per_s": "1.8e+13", "log10_rate_constant_per_s": {"rev-vdW-DF2": [11.8, 12.1, 12.3], "r²SCAN+rVV10": [10.6, 11.1, 11.4], "optB88-vdW": [12.0, 12.2, 12.4], "RPBE": [13.0, 13.1, 13.1], "range": [2.4, 2.0, 1.7], "range_without_RPBE": [1.4, 1.1, 1.0]}}, "backward": {"rev-vdW-DF2_zero_point_change_to_the_top_eV": -0.01, "rev-vdW-DF2_prefactor_over_the_top_at_300_°C_per_s": "6.5e+12", "log10_rate_constant_per_s": {"rev-vdW-DF2": [9.6, 10.2, 10.6], "r²SCAN+rVV10": [8.9, 9.6, 10.1], "optB88-vdW": [10.4, 10.9, 11.2], "RPBE": [8.9, 9.6, 10.1], "range": [1.5, 1.3, 1.1], "range_without_RPBE": [1.5, 1.3, 1.1]}}, "from_the_gas": {"about": "Of an ideal gas that is trapped at every collision, and then either leaves or takes this step, on 15 sites a nm².", "collisions_per_site_and_s_at_10_Pa": [6900.0, 6300.0, 5800.0], "log10_chance_per_collision": {"rev-vdW-DF2": [0.0, 0.0, 0.0], "r²SCAN+rVV10": [0.0, 0.0, 0.0], "optB88-vdW": [0.0, 0.0, 0.0], "RPBE": [0.0, 0.0, 0.0], "range": [0.0, 0.0, 0.0], "range_without_RPBE": [0.0, 0.0, 0.0]}}}, "in_rev-vdW-DF2": {"apart": {"ZnCl2*": "Zn to 2 Ir; Cl to 1 Ir (×2)", "ZnCl*": "Zn to 3 Ir", "Cl*": "Cl to 3 Ir"}, "along_the_path": {"before": {"eV_against_the_top_on_the_structures_mesh": -0.02, "parting_Zn1–Cl3_Å": 2.68, "bonded": "Zn to 3 Ir; Cl to 1 Ir"}, "top": {"eV_against_the_top_on_the_structures_mesh": 0.0, "parting_Zn1–Cl3_Å": 3.54, "bonded": "Zn to 3 Ir; Cl to 1 Ir"}, "after": {"eV_against_the_top_on_the_structures_mesh": -0.33, "parting_Zn1–Cl3_Å": 4.73, "bonded": "Zn to 3 Ir; Cl to 3 Ir"}}, "at_the_top": {"bonds_to_the_slab_Å": {"Zn1–Ir(s)": [2.63, 2.64, 2.65], "Cl3–Ir(s)": [2.32]}, "own_bonds_Å": {"Zn1–Cl2": 2.11}, "bader_charge_e": -0.15, "bader_charges_e": {"Zn1": 0.72, "Cl2": -0.51, "Cl3": -0.36}, "work_function_eV": {"clean": 5.75, "with_it": 6.52}, "d_band_centre_of_the_bonded_atoms_when_clean_eV": -2.13, "largest_move_of_a_slab_atom_Å": 0.06, "wavenumbers_cm-1": "29i 28 35 42 55 57 138 291 412", "structure_Å": "Zn1 0.00 0.00 2.11; Cl2 0.00 -0.19 4.21; Cl3 0.01 3.53 2.35; Ir(s) 0.01 -1.62 0.01; Ir(s) -1.39 0.76 0.01; Ir(s) 1.41 0.76 0.01; Ir(s) 0.01 3.14 0.06"}}, "notes": ["No barrier was sought between the gas and its adsorbed state.", "In RPBE the top lies below the reactants or the products, so the barrier is only the rise to the higher of those."], "run_times": ["a search for a fragment's poses with the learned potential PET-MAD (99 atoms): 359 s on 16 vCPUs (AMD EPYC).", "a search for a step's saddles with the learned potential PET-MAD (99 atoms): 740 s on 16 vCPUs (AMD EPYC).", "rev-vdW-DF2 search for a saddle and its ends in our DFT code, with the learned potential PET-MAD choosing the steps, 2 runs (99 atoms): 985 to 2,145 s each on 16 vCPUs (Intel Xeon).", "rev-vdW-DF2 relaxation of a slab in our DFT code (96 atoms): 58 s on 16 vCPUs (AMD EPYC).", "rev-vdW-DF2 single point on a slab in our DFT code, with a search for lower electronic states, 3 runs (96 to 99 atoms): 30 to 534 s each on 16 vCPUs (AMD EPYC).", "r²SCAN+rVV10 single point on a slab in our DFT code, with a search for lower electronic states, 2 runs (96 to 99 atoms): 206 to 358 s each on 16 vCPUs (AMD EPYC, Intel Xeon).", "optB88-vdW single point on a slab in our DFT code, with a search for lower electronic states, 2 runs (96 to 99 atoms): 52 to 58 s each on 16 vCPUs (AMD EPYC).", "RPBE single point on a slab in our DFT code, with a search for lower electronic states, 2 runs (96 to 99 atoms): 39 to 92 s each on 16 vCPUs (AMD EPYC, Intel Xeon).", "searches for saddles and their ends with a learned potential, and not DFT (99 atoms): 14 s on one shared H100.", "rev-vdW-DF2 force constants of an adsorbate by finite differences in our DFT code (99 atoms): 1,123 s on 16 vCPUs (Intel Xeon)."]}